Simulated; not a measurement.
{"formula": "NaCoF3", "space_group": "Cmcm", "property": "magnetic ordering temperature, exchange couplings and magnons", "method": {"name": "r²SCAN+U (U = 2.3 eV on Co) fit to collinear orders' energies, with a classical Monte Carlo", "program": "Our DFT code and UppASD 6.0.2", "known_error": "On oxides and fluorides with a U it was mostly too low, and came within a quarter of the measured ordering temperature for 7 of 9 in our first test but only 1 of 11 in a second, where it gave 0.1 to 2 times the measured one, and it was far too high for a ferromagnetic iodide."}, "notes": ["These values belong to the calculated collinear order, which may well not be the real one, and another order would have others.", "The couplings are from the energies of collinear orders, with the relaxed crystal held. 15 runs were made, in cells of up to 20 atoms. The k-meshes have 40 to 96 points.", "The magnons are from linear spin-wave theory without anisotropy.", "The Curie–Weiss temperature is much rougher than an ordering temperature, and can have the wrong sign where couplings compete.", "A coupling's neighbours are the number of such pairs that an atom of its first site has, on average.", "With the same couplings, quantum spins S would have mean-field and Curie–Weiss temperatures (S + 1)/S times as large as these classical ones.", "With a U the couplings and magnons may still be too strong. Classical spins order too low, which can hide that in the temperature.", "The remaining notes are on the crystal's structure and ground state.", "A real form can lie above another if it is made at high pressure or temperature. DFT can also misrank two forms, as r²SCAN puts rutile above anatase, and hcp Co above bcc.", "In our tests on five chlorides and bromides, the gap in r²SCAN with a U was up to 1.5 eV too narrow. We have tested no fluoride, whose gap may be several eV too narrow.", "r²SCAN+U can choose the wrong magnetic order, or give one to a crystal that really has none."], "caution": "Some of these results are doubtful; see the notes after them.", "values": {"neel_temperature_K": 24, "mean_field_temperature_K": 53, "curie_weiss_temperature_K": -19, "model_keeps_the_order": true, "magnon_bandwidth_meV": 12, "fastest_magnon_speed_km_per_s": 3.5, "slowest_magnon_speed_km_per_s": 0.36, "mean_spins_with_what_they_induce_μB": {"Co": 3.0}, "chief_couplings": [{"pair": "Co–Co", "distance_Å": 3.06, "neighbours": 2, "spins": "parallel", "J_meV": 2.17}, {"pair": "Co–Co", "distance_Å": 3.74, "neighbours": 2, "spins": "opposed", "J_meV": -4.66}, {"pair": "Co–Co", "distance_Å": 4.84, "neighbours": 4, "spins": "opposed", "J_meV": 0.02}, {"pair": "Co–Co", "distance_Å": 5.2, "neighbours": 4, "spins": "parallel", "J_meV": -0.01}, {"pair": "Co–Co", "distance_Å": 6.41, "neighbours": 8, "spins": "opposed", "J_meV": -0.01}, {"pair": "Co–Co", "distance_Å": 7.48, "neighbours": 2, "spins": "parallel", "J_meV": 0.0}]}, "measured": ["Measured on NaCoF3 (Pnma): Curie-Weiss temperature -207 K.", "Measured on NaCoF3 (Pnma): Néel temperature 74 K.", "Measured on NaCoF3 (Pnma): Néel temperature 78 K (approximate, vibrating sample magnetometer).", "Measured on NaCoF3 (Pnma): Néel temperature 74 K (neutron diffraction)."], "structure": {"cell": {"a": 3.064, "b": 9.943, "c": 7.483}, "sites": [["Na", "4c", 0, 0.2528, 0.25], ["Co", "4a", 0, 0, 0], ["F", "4c", 0, 0.9219, 0.25], ["F", "8f", 0, 0.3696, 0.5613]], "relaxed_in": "r²SCAN+U (U = 2.3 eV on Co)", "starting_structure": "a calculated one from the Materials Project"}, "ground_state": {"method": "r²SCAN+U", "program": "our DFT code", "energy_above_hull_meV_per_atom": 15, "magnetic_order": "antiferromagnetic"}, "repeats": [{"of": "a fit to the energies of spin orders", "report": ["Exchange couplings from the energies of collinear orders, by VASP with r²SCAN+U, with the relaxed crystal held. 15 runs were made, in cells of up to 20 atoms. The k-meshes have 20 to 40 points.", "They are fitted to E = −Σ J e·e over pairs of unit vectors, so a positive J favours parallel spins. There are 6 couplings, out to 7.5 Å, which take in those of longer bonds. Of those, 2 are too small to tell from none, and taken as none. The fit has no separate term for 3 bonds within that reach, the shortest at 6.13 Å, so their couplings are either missing or taken in by others. The model lacks a coupling between spins two steps apart along a row of neighbours, at 6.1 Å, which no order in a merely doubled cell can show. The fit misses the energies by 0.03 meV per spin, over a range of 14. The spins are Co 3.0 μB, by the orders' net moments.", "The chief couplings in meV, each with the first atom's number of such neighbours and how their spins lie: Co–Co +2.20 (2 at 3.06 Å, parallel), −4.55 (2 at 3.74 Å, opposed), +0.03 (4 at 4.84 Å, opposed), −0.01 (8 at 6.41 Å, opposed).", "All of one atom's couplings add up to: Co +13.5 meV. In such a sum each counts as positive where it favours this order. In the model, parallel spins lie 9.1 meV per spin above this order, with the structure held. A ground state's lead needn't agree, since there parallel spins relax a structure of their own.", "In the model this order is stable against every small turn, so no spiral, canting or other order lies lower. But the coupling that the model lacks, two steps along a row, can turn such an order into a spiral, and usually lowers the ordering temperature. So a spiral isn't ruled out for the crystal.", "In a classical Monte Carlo (UppASD) it orders at 24 K, against 52 K in mean field. In one direction its order has next to no stiffness, since its layers are hardly coupled or since couplings cancel, and a lone layer of such spins never quite orders. So the Monte Carlo's figure is only an estimate: the temperature at which the order spreads across the finite sample that was simulated, or across one of its layers. The real temperature would depend on the anisotropy, which is left out. The Curie–Weiss temperature is −18 K for these classical spins, and would be (S + 1)/S times that for quantum spins S with the same magnons.", "Magnons, by UppASD's linear spin-wave theory without anisotropy: their band is 12 meV wide, and long waves travel at 3.4 km/s in the fastest direction and 0.39 in the slowest."], "run_times": {"this_calculation": ["UppASD, classical Heisenberg Monte Carlo temperature scan with the model's ground state and spin waves (2 spins and 16 couplings per cell, supercells of some thousands of spins): 24 s on 16 vCPUs (AMD EPYC)."]}}], "notes_on_the_results": {"notes": ["They are fitted to E = −Σ J e·e over pairs of unit vectors, so a positive J favours parallel spins. There are 6 couplings, out to 7.5 Å, which take in those of longer bonds. The fit has no separate term for 3 bonds within that reach, the shortest at 6.13 Å, so their couplings are either missing or taken in by others. The model lacks a coupling between spins two steps apart along a row of neighbours, at 6.1 Å, which no order in a merely doubled cell can show. The fit misses the energies by 0.00 meV per spin, where those energies span 14 meV per spin.", "All of one atom's couplings add up to: Co +13.6 meV. In such a sum each counts as positive where it favours this order. In the model, parallel spins lie 9.3 meV per spin above this order, with the structure held.", "In the model this order is stable against every small turn, so no spiral, canting or other order lies lower. But the coupling that the model lacks, two steps along a row, can turn such an order into a spiral, and usually lowers the ordering temperature. So a spiral isn't ruled out for the crystal.", "In one direction its order has next to no stiffness, since its layers or chains are hardly coupled or since couplings cancel, and a lone layer or chain of such spins never quite orders. So the Monte Carlo's figure is only an estimate: the temperature at which the order spreads across the finite sample that was simulated, or across one of its layers. Whether and where the real crystal orders would depend on its anisotropy and on quantum fluctuations, which are left out.", "The remaining notes are on the crystal's structure and ground state.", "The crystal lies 15 meV per atom above another structure of this formula, a measured one (COD 1546379) in space group Pnma."]}, "run_times": {"this_property": ["Our DFT code, r²SCAN+U single point, 15 runs (spin-polarised): from 12 s (10 atoms, 96 k-points) to 24 s (20 atoms, 40 k-points) on 4 vCPUs (AMD EPYC), summing to 4.7 min.", "UppASD, classical Heisenberg Monte Carlo temperature scan with the model's ground state and spin waves (2 spins and 22 couplings per cell, supercells of some thousands of spins): 23 s on 16 vCPUs (AMD EPYC).", "Together these used 25 vCPU-minutes."]}}